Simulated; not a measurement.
{"formula": "Sc4BCl6", "space_group": "Pbam", "property": "relaxed structure and formation energy", "method": {"name": "r²SCAN", "program": "dft", "known_error": "On oxides and halides in our tests, it missed measured formation enthalpies by 0.07 eV per atom and volumes by 1% on average. Its competing phases and elements may have used any of our builds. Put on one zero, their energies agreed within 0.13 meV per atom in nine of ten, but about one magnetic run in fifty ended in another state."}, "notes": ["A learned potential took the relaxation's first steps, and DFT finished it. No distortion of lower symmetry was looked for, except any that an order of spins or orbitals brings, so the crystal may be unstable against one.", "The hull is built from a list of measured and predicted phases of these elements, in the same method. Most of those were relaxed by a learned potential and then loosely by DFT, which in a few left the potential's cell as it was.", "In our tests the cohesive energies of 22 transition metals missed by 0.4 eV per atom on average, and a compound carries its elements' errors in proportion.", "The states at the Fermi level are averaged over about 0.1 eV.", "A label such as Sc1 counts that element's sites, in the structure's order.", "The formation energy is relative to hcp Sc (ferromagnetic in r²SCAN, unlike the real metal; the moments lower that metal by about 40 meV per Sc atom), α-rhombohedral B and Cl₂ molecules.", "Our list of phases has no other structure of this formula, so none was compared."], "structure": {"cell": {"a": 11.987, "b": 12.188, "c": 3.6}, "sites": [["Sc", "4g", 0.1311, 0.1412, 0], ["Sc", "4h", 0.0993, 0.9108, 0.5], ["B", "2a", 0, 0, 0], ["Cl", "4g", 0.218, 0.805, 0], ["Cl", "4h", 0.0341, 0.2577, 0.5], ["Cl", "4h", 0.2422, 0.5569, 0.5]], "relaxed_in": "r²SCAN", "before_relaxation": {"source": "a measured one from the Crystallography Open Database", "space_group": "Pbam", "cell": {"a": 11.741, "b": 12.187, "c": 3.599}, "sites": [["Sc", "4g", 0.1255, 0.1479, 0], ["Sc", "4h", 0.1052, 0.917, 0.5], ["B", "2a", 0, 0, 0], ["Cl", "4g", 0.2326, 0.8186, 0], ["Cl", "4h", 0.0206, 0.2593, 0.5], ["Cl", "4h", 0.24, 0.5703, 0.5]]}}, "values": {"formation_energy_eV_per_atom": -2.038, "energy_above_hull_meV_per_atom": 0, "cohesive_energy_eV_per_atom": 4.77, "band_gap_eV": 0.0, "states_at_fermi_level_per_eV_per_atom": 0.37, "unenhanced_sommerfeld_coefficient_mJ_per_K2_per_mol_of_atoms": 0.87, "density_g_per_cm3": 2.55, "volume_Å3_per_atom": 23.91, "magnetic_order": "none", "dimensions_of_bonding": 3, "is_polar": false, "nearest_neighbours_Å": {"Sc–B": 2.33, "Sc–Cl": 2.57}, "neighbours": {"Sc1": "1 B at 2.33 Å and 5 Cl (4 at 2.57 and 1 at 2.69 Å) [ScBCl₅ octahedron, angles 84 to 96°]", "Sc2": "2 B at 2.42 Å, 4 Cl (2 at 2.60 and 2 at 2.63 Å) and 1 Sc at 3.22 Å [ScB₂Cl₄ octahedron, angles 86 to 96°]", "B": "6 Sc (2 at 2.33 and 4 at 2.42 Å)", "Cl1": "3 Sc (2 at 2.63 and 1 at 2.69 Å)", "Cl2": "3 Sc (2 at 2.57 and 1 at 2.60 Å)", "Cl3": "3 Sc (2 at 2.57 and 1 at 2.60 Å)"}, "lowest_mixture_of_other_formulas": [{"formula": "Sc10B2Cl15", "space_group": "P-1", "share_of_atoms": 0.701, "formation_energy_eV_per_atom": -2.045, "structure_is_by_analogy": true}, {"formula": "Sc7BCl12", "space_group": "R-3", "share_of_atoms": 0.26, "formation_energy_eV_per_atom": -2.138, "structure_is_from": "the Materials Project"}, {"formula": "ScB2", "space_group": "P6/mmm", "share_of_atoms": 0.039, "formation_energy_eV_per_atom": -0.903, "structure_is_from": "the Materials Project"}], "energy_above_that_mixture_meV_per_atom": -13}, "measured": ["Measured at an unlisted temperature: a = 11.741 Å, b = 12.187 Å and c = 3.599 Å (Hwu and Corbett, Journal of Solid State Chemistry, 1986; COD 1511052). The relaxed volume is 2.1% larger. In the measured cell, the relaxed fractional coordinates put every atom within 0.24 Å of its measured place.", "Measured: volume 23.41 Å³/atom (diffraction)."], "notes_on_the_results": {"notes": ["Through its 5 Cl, Sc1 shares edges with 2 Sc, and corners with 6 Sc (Sc–Cl–Sc 81 to 137°). Through its 4 Cl, Sc2 shares corners with 8 Sc (Sc–Cl–Sc 81 to 137°). That count leaves out B.", "No lower state came from starting with parallel or opposed spins.", "Its Fermi level lies about 0.2 eV above a gap of about 0.5 eV, with 2 electrons between them for every 22 atoms."]}, "run_times": {"relaxation_and_ground_state": ["r²SCAN single point, 3 runs (22 atoms): from 14 s (40 k-points, light settings) to 30 s (16 k-points, spin-polarised) on 4 vCPUs (AMD EPYC), summing to 62 s.", "r²SCAN single point, 10 runs: from 11 s (22 atoms, 40 k-points, spin-polarised, light settings) to 21 s (44 atoms, 24 k-points, spin-polarised, light settings) on 16 vCPUs (AMD EPYC), summing to 2.4 min.", "r²SCAN relaxation (22 atoms, 108 k-points, 7 steps): 27 s on 16 vCPUs (AMD EPYC).", "r²SCAN single point with band energies (22 atoms, 108 k-points, bands at 87 k-points): 26 s on 16 vCPUs (AMD EPYC).", "Together these used 56 vCPU-minutes."]}}